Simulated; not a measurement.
{"formula": "Sc4Zn2InGa", "space_group": "R-3m", "property": "surface energy and work function", "of": {"face": "(1 0 -1 1)", "terminations": ["Sc, with Zn at 0.50 Å, Sc at 1.02 Å and Ga at 1.51 Å beneath it as cut", "In, with Sc at 0.53 Å beneath it as cut"]}, "method": {"name": "r²SCAN on a slab", "program": "dft", "known_error": "In our r²SCAN tests, work functions were 0.2 eV too low on average and up to 0.7 (37 faces of 16 crystals), and five elements' mean surface energies within 21% of measurement; compounds' are untested."}, "notes": ["The surface stress is rough: in our test on one face of a metal, it went from 0.8 to 1.9 N/m with the mesh and the thickness.", "The cut breaks 15.8 Sc–Zn (2.88 to 2.99 Å), 13.1 Sc–Sc (3.28 to 3.52 Å), 10.5 Sc–In (2.97 to 3.03 Å), 7.9 Zn–In (3.35 Å) and 5.3 Sc–Ga (2.90 Å) bonds per nm², for the two new faces together.", "The slab's two sides differ, so its energy and stress are their means, and any pair of numbers is in the order of the terminations.", "The slab is bare and stoichiometric. A learned potential (PET-OMat) chose its cut and starting positions, from which r²SCAN relaxed it, with its middle held. A reconstruction may have been missed, and no other thickness was tried."], "structure": {"cell": {"a": 4.792, "c": 23.459}, "sites": [["Sc", "6c", 0, 0, 0.1293], ["Sc", "6c", 0, 0, 0.3796], ["Zn", "6c", 0, 0, 0.2529], ["In", "3a", 0, 0, 0], ["Ga", "3b", 0, 0, 0.5]], "relaxed_in": "r²SCAN", "starting_structure": "a calculated one from the Alexandria database", "slab": {"atoms": 24, "thickness_A": 12.3, "surface_cell": {"a": 4.79, "b": 8.29, "gamma": 106.8}}}, "values": {"mean_surface_energy_J_per_m2": 1.49, "work_function_eV": [3.21, 3.91], "mean_tensile_surface_stress_averaged_over_directions_N_per_m": 1.1, "outer_atoms_move_out_from_slab_middle_A": [{"Sc": -0.24}, {"In": -0.03}]}, "ground_state": {"method": "r²SCAN", "program": "dft", "energy_above_hull_meV_per_atom": 12, "magnetic_order": "none"}, "notes_on_the_results": {"notes": ["Another cut of this face gives 1.48 J/m²."]}, "run_times": {"this_property": ["The learned potential PET-OMat, first guess at the structure, which DFT may not use (8 atoms): 11 s on 4 vCPUs (Intel Xeon).", "The learned potential PET-OMat, screening and relaxations of candidate slabs, 3 runs (at most 112 atoms): from 30 s (1 face) to 2.3 min (15 faces) on 16 vCPUs, summing to 3.4 min.", "r²SCAN relaxation in a fixed cell, 6 runs (cell with vacuum): from 22 s (16 atoms, 64 k-points, 4 steps) to 1.7 min (48 atoms, 24 k-points, 5 steps) on 16 vCPUs (Intel Xeon), summing to 7.2 min.", "r²SCAN single point, 11 runs: from 19 s (8 atoms, 1,296 k-points) to 3.0 min (48 atoms, 48 k-points, cell with vacuum) on 16 vCPUs (Intel Xeon), summing to 14 min.", "Together these used 6.7 vCPU-hours.", "These runs were for 6 cuts of its faces together."]}}